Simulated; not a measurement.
{"formula": "Cs2WBr4F2", "space_group": "C2/m", "property": "magnetic ordering temperature, exchange couplings and magnons", "method": {"name": "r²SCAN+U+rVV10 (U = 3 eV on W) fit to collinear orders' energies, with a classical Monte Carlo", "program": "The DFT code and UppASD 6.0.2", "known_error": "On oxides and fluorides with a U it was mostly too low, and came within a quarter of the measured ordering temperature for 7 of 9 in our first test but only 1 of 11 in a second, where it gave 0.1 to 2 times the measured one, and it was far too high for a ferromagnetic iodide."}, "notes": ["The couplings are from the energies of collinear orders, with the relaxed crystal held. 14 runs were made, in cells of up to 36 atoms. The k-meshes have 9 to 24 points.", "The Curie–Weiss temperature is much rougher than an ordering temperature, and can have the wrong sign where couplings compete.", "A coupling's neighbours are the number of such pairs that an atom of its first site has, on average.", "With the same couplings, quantum spins S would have mean-field and Curie–Weiss temperatures (S + 1)/S times as large as these classical ones.", "With a U the couplings and magnons may still be too strong. Classical spins order too low, which can hide that in the temperature.", "The values leave out spin–orbit coupling.", "The remaining notes are on the crystal's structure and ground state.", "The magnetic orders were compared without spin–orbit coupling, which is strong on W, and can change which is lowest.", "r²SCAN+U+rVV10 can choose the wrong magnetic order, or give one to a crystal that really has none."], "caution": "Some of these results are doubtful; see the notes after them.", "structure": {"cell": {"a": 12.128, "b": 7.496, "c": 6.056, "beta": 103.25}, "sites": [["Cs", "4i", 0.3286, 0, 0.6623], ["W", "2a", 0, 0, 0], ["Br", "8j", 0.0948, 0.2434, 0.8083], ["F", "4i", 0.1307, 0, 0.2544]], "relaxed_in": "r²SCAN+U+rVV10 (U = 3 eV on W)", "starting_structure": "a calculated one from the Alexandria database"}, "values": {"neel_temperature_K": 2.1, "mean_field_temperature_K": 7.7, "curie_weiss_temperature_K": -7.7, "model_keeps_the_order": true, "magnon_bandwidth_meV": 2.0, "fastest_magnon_speed_km_per_s": 2.1, "mean_spins_with_what_they_induce_μB": {"W": 2.0}, "chief_couplings": [{"pair": "W–W", "distance_Å": 6.06, "neighbours": 2, "spins": "opposed", "J_meV": -0.1}, {"pair": "W–W", "distance_Å": 7.5, "neighbours": 2, "spins": "opposed", "J_meV": -0.9}]}, "ground_state": {"method": "r²SCAN+U+rVV10", "program": "dft", "energy_above_hull_meV_per_atom": 27, "magnetic_order": "antiferromagnetic"}, "notes_on_the_results": {"notes": ["They are fitted to E = −Σ J e·e over pairs of unit vectors, so a positive J favours parallel spins. There are 4 couplings, out to 8.4 Å, which take in those of longer bonds. Of the couplings, 2 are too small to tell from none, and taken as none. The fit misses the energies by 0.01 meV per spin, where those energies span 2.0 meV per spin.", "All of one atom's couplings add up to: W +1.99 meV. In such a sum each counts as positive where it favours this order. In the model, parallel spins lie 2.0 meV per spin above this order, with the structure held.", "In the model this order is stable against every small turn, so no spiral, canting or other order lies lower.", "In one direction its order has next to no stiffness, since its layers or chains are hardly coupled or since couplings cancel, and a lone layer or chain of such spins never quite orders. So the Monte Carlo's figure is only an estimate: the temperature at which the order spreads across the finite sample that was simulated, or across one of its layers. Whether and where the real crystal orders would depend on its anisotropy and on quantum fluctuations, which are left out.", "The magnons are from linear spin-wave theory without anisotropy. The long waves' speed in the slowest direction couldn't be settled.", "The remaining notes are on the crystal's structure and ground state.", "The gap in r²SCAN+U+rVV10 may be too narrow, but a U on Mo or W can also open a gap in a crystal that is really a metal."]}, "run_times": {"this_property": ["r²SCAN+U+rVV10 single point, 14 runs (spin-polarised): from 8 s (18 atoms, 18 k-points) to 51 s (36 atoms, 12 k-points) on 16 vCPUs (Intel Xeon), summing to 4.1 min.", "UppASD, classical Heisenberg Monte Carlo temperature scan with the model's ground state and spin waves (2 spins and 4 couplings per cell, supercells of some thousands of spins): 25 s on 16 vCPUs (AMD EPYC).", "Together these used 72 vCPU-minutes."]}}